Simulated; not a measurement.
{"formula": "Zr3RhSe", "space_group": "Cmcm", "property": "electric field gradients and quadrupole couplings", "method": {"name": "r²SCAN", "program": "dft", "known_error": "In our tests on 74 crystals, 83 quadrupole couplings of various elements lay typically 10% from the measured ones, and within 25% four times in five, though small ones can be far off."}, "notes": ["The gradients are for atoms at rest. Vzz is the tensor's principal value of largest size. A coupling is the size of eQVzz/h, for the isotope's tabulated quadrupole moment Q (Stone, IAEA, INDC(NDS)-0833, 2021). A site's number counts its element's sites in the structure's order."], "caution": "Some of these results are doubtful; see the notes after them.", "structure": {"cell": {"a": 3.521, "b": 12.21, "c": 9.717}, "sites": [["Zr", "4c", 0, 0.0773, 0.25], ["Zr", "8f", 0, 0.3423, 0.0801], ["Rh", "4c", 0, 0.7434, 0.25], ["Se", "4a", 0, 0, 0]], "relaxed_in": "r²SCAN", "starting_structure": "a calculated one from the Open Quantum Materials Database"}, "values": {"sites": {"Zr1": {"Vzz_1e21_V_per_m2": 2.24, "asymmetry": 0.56, "Vzz_axis": "along a", "isotope": "91Zr", "quadrupole_coupling_size_MHz": 9.55, "highest_NQR_line_MHz": 2.72}, "Zr2": {"Vzz_1e21_V_per_m2": 1.87, "asymmetry": 0.82, "Vzz_axis": "at 87° to its shortest bond (to Rh)", "isotope": "91Zr", "quadrupole_coupling_size_MHz": 7.95, "highest_NQR_line_MHz": 2.17}, "Rh": {"Vzz_1e21_V_per_m2": 12.0, "asymmetry": 0.56}, "Se": {"Vzz_1e21_V_per_m2": -1.73, "asymmetry": 0.07}}}, "ground_state": {"method": "r²SCAN", "program": "dft", "energy_above_hull_meV_per_atom": 76, "magnetic_order": "none"}, "notes_on_the_results": {"notes": ["At Rh and Se, a coarser mesh of k-points may change the gradient by up to a quarter, or by 0.04 × 10²¹ V/m² where it is small.", "Where the asymmetry is near 1, Vzz's sign and axis say little."]}, "run_times": {"this_property": ["r²SCAN single point with electric field gradients, 2 runs (10 atoms): 18 s (1,920 k-points) and 24 s (864 k-points) on 16 vCPUs."]}}